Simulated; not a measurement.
{"formula": "SrZn2GaSi", "space_group": "I4mm", "property": "Bader charges", "method": {"name": "r²SCAN, with Bader's analysis of the density", "program": "our DFT code", "known_error": "In our tests on over 100 crystals, our DFT code's and VASP's mean charges of an element differed by 0.01 e in the median, and by about 0.3 e at most, in perchlorates, where our DFT code's match a calculation with all the electrons."}, "notes": ["A Bader charge is not an oxidation state: in a salt it's usually smaller, and in an alloy it also counts how the atoms share the space.", "Our own script averages the atoms' charges, and gives any maximum of the density on a bond between two like atoms of a non-metal or metalloid to those atoms.", "Electrons between the atoms, as in an electride, count as an atom's unless the density has a maximum there."], "structure": {"cell": {"a": 4.261, "c": 10.706}, "sites": [["Sr", "2a", 0, 0, 0], ["Zn", "4b", 0, 0.5, 0.2476], ["Ga", "2a", 0, 0, 0.3833], ["Si", "2a", 0, 0, 0.6157]], "relaxed_in": "r²SCAN", "starting_structure": "a calculated one from the Open Quantum Materials Database"}, "values": {"mean_charges_e": {"Sr": 1.36, "Zn": -0.02, "Ga": -0.47, "Si": -0.83}, "mean_basin_volumes_Å3": {"Sr": 18.4, "Zn": 17.2, "Ga": 21.1, "Si": 23.4}}, "ground_state": {"method": "r²SCAN", "program": "our DFT code", "energy_above_hull_meV_per_atom": 0, "magnetic_order": "none"}, "run_times": {"this_property": ["Our DFT code, r²SCAN single point with Bader charges (5 atoms, 864 k-points): 16 s on 4 vCPUs (AMD EPYC)."]}}